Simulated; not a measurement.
{"formula": "LiGaTe2", "space_group": "I-42d", "property": "relaxed structure and ground state", "method": {"name": "optB88-vdW", "program": "VASP 6.6.1", "in_general": "The crystal is relaxed with density functional theory in VASP, a plane-wave PAW code, using optB88-vdW, a nonlocal van der Waals functional, with spin. DFT starts from a learned potential's guess (PET-MAD or PET-OMat) where that lies near the starting structure, and from the starting structure too where the guess goes far. A few collinear magnetic orders are tried wherever a moment survives, and the relaxation keeps the starting symmetry unless such an order lowers it. All this is at 0 K, for perfectly ordered crystals, without zero-point energy, spin–orbit coupling or a Hubbard U. VASP gives the energies, forces and stresses, and our own optimiser moves the atoms and the cell, with the stress corrected for the finite cutoff.", "caveats": ["Spin–orbit coupling, which is left out, may narrow this gap. In our tests on 257 tellurides, pooled over methods from PBE and r²SCAN to hybrids and G₀W₀, it took 0.2 eV off the gap in the median, and up to 0.6."]}, "structure": {"cell": {"a": 6.368, "c": 11.967}, "sites": [["Li", "4a", 0, 0, 0], ["Ga", "4b", 0, 0, 0.5], ["Te", "8d", 0.2606, 0.25, 0.125]], "relaxed_in": "optB88-vdW", "starting_structure": "a calculated one from the Materials Project", "before_relaxation": {"space_group": "I-42d", "cell": {"a": 6.357, "c": 11.859}, "sites": [["Li", "4a", 0, 0, 0], ["Ga", "4b", 0, 0, 0.5], ["Te", "8d", 0.2661, 0.25, 0.125]]}}, "values": {"volume_Å3_per_atom": 30.33, "density_g_per_cm3": 4.54, "formation_energy_eV_per_atom": -0.638, "band_gap_eV": 1.53, "least_direct_gap_eV": 1.53, "magnetic_order": "none"}, "notes_on_the_results": {"notes": ["Relaxed LiGaTe₂: space group I-42d, 8 atoms in the primitive cell, 30.33 Å³ per atom, 4.54 g/cm³", "Neighbours: Li has 4 Te at 2.74 Å [LiTe₄ tetrahedron, angles 107 to 114°]. Ga has 4 Te at 2.66 Å [GaTe₄ tetrahedron]. Te has 2 Ga at 2.66 Å and 2 Li at 2.74 Å.", "Formation energy: −0.638 eV per atom, from bcc Li (space group Im-3m), α-Ga (space group Cmce) and trigonal Te (space group P3_121).", "Magnetism: no moments survive from a start with parallel spins.", "Band gap (optB88-vdW): 1.53 eV, direct, at Γ. Spin–orbit coupling, which is left out, may narrow this gap. In our tests on 257 tellurides, pooled over methods from PBE and r²SCAN to hybrids and G₀W₀, it took 0.2 eV off the gap in the median, and up to 0.6."]}, "run_times": {"this_calculation": ["VASP, optB88-vdW single point, 2 runs (8 atoms): 31 s (5×5×5 k-mesh) and 33 s (3×3×3 k-mesh, spin-polarised, light settings) on 16 vCPUs (AMD EPYC).", "The learned potential PET-OMat, finite-difference Hessian to precondition DFT's relaxation (8 atoms): 9 s on 4 vCPUs (AMD EPYC).", "VASP, optB88-vdW relaxation (8 atoms, 3×3×3 k-mesh, 3 steps): 54 s on 16 vCPUs (AMD EPYC).", "VASP, optB88-vdW single point with band energies (8 atoms, 36 k-points, bands at 66 k-points): 61 s on 16 vCPUs (Intel Xeon).", "Together these used 48 vCPU-minutes."]}}